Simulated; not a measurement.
{"formula": "Pd8PtAs2", "space_group": "C2/m", "property": "relaxed structure and formation energy", "method": {"name": "r²SCAN", "program": "dft", "known_error": "On alloys and other crystals with few anions or none in our tests, it missed measured formation enthalpies by 0.05 eV per atom and volumes by 1.5% on average. Its competing phases and elements may have used any of our builds. Put on one zero, their energies agreed within 0.13 meV per atom in nine of ten, but about one magnetic run in fifty ended in another state."}, "notes": ["A learned potential took the relaxation's first steps, and DFT finished it. No distortion of lower symmetry was looked for, except any that an order of spins or orbitals brings, so the crystal may be unstable against one.", "The values with spin–orbit coupling rest on a further run, with no atom moved. All the others leave it out.", "The hull is built from a list of measured and predicted phases of these elements, in the same method. Most of those were relaxed by a learned potential and then loosely by DFT, which in a few left the potential's cell as it was.", "In our tests the cohesive energies of 22 transition metals missed by 0.4 eV per atom on average, and a compound carries its elements' errors in proportion.", "The states at the Fermi level are averaged over about 0.1 eV.", "A label such as Pd1 counts that element's sites, in the structure's order.", "The formation energy is relative to fcc Pd (ferromagnetic in r²SCAN, unlike the real metal; the moments lower that metal by about 10 meV per Pd atom), fcc Pt and black As (not its usual form).", "Our list of phases has no other structure of this formula, so none was compared."], "structure": {"cell": {"a": 14.139, "b": 4.058, "c": 6.418, "beta": 114}, "sites": [["Pd", "4i", 0.0983, 0, 0.4716], ["Pd", "4i", 0.178, 0, 0.9455], ["Pd", "4i", 0.336, 0, 0.7522], ["Pd", "4i", 0.4615, 0, 0.2516], ["Pt", "2a", 0, 0, 0], ["As", "4i", 0.3067, 0, 0.3315]], "relaxed_in": "r²SCAN", "before_relaxation": {"source": "a calculated one from the Alexandria database", "space_group": "C2/m", "cell": {"a": 14.154, "b": 4.111, "c": 6.482, "beta": 113.87}, "sites": [["Pd", "4i", 0.0992, 0, 0.4703], ["Pd", "4i", 0.1783, 0, 0.9428], ["Pd", "4i", 0.3379, 0, 0.7585], ["Pd", "4i", 0.4608, 0, 0.2537], ["Pt", "2a", 0, 0, 0], ["As", "4i", 0.304, 0, 0.3336]]}}, "values": {"formation_energy_eV_per_atom": -0.232, "energy_above_hull_meV_per_atom": 52, "cohesive_energy_eV_per_atom": 4.25, "band_gap_eV": 0.0, "states_at_fermi_level_per_eV_per_atom": 0.59, "unenhanced_sommerfeld_coefficient_mJ_per_K2_per_mol_of_atoms": 1.4, "density_g_per_cm3": 11.81, "volume_Å3_per_atom": 15.29, "magnetic_order": "none", "formation_energy_with_spin_orbit_eV_per_atom": -0.23, "band_gap_with_spin_orbit_eV": 0.0, "states_at_fermi_level_with_spin_orbit_per_eV_per_atom": 0.62, "dimensions_of_bonding": 3, "is_polar": false, "nearest_neighbours_Å": {"Pd–As": 2.4, "Pd–Pt": 2.68}, "neighbours": {"Pd1": "2 As at 2.48 Å (110° apart), 9 Pd at 2.76 to 3.10 Å and 1 Pt at 2.77 Å", "Pd2": "3 As (1 at 2.40 and 2 at 2.76 Å), 1 Pt at 2.68 Å and 8 Pd at 2.75 to 2.96 Å", "Pd3": "3 As (1 at 2.56 and 2 at 2.76 Å), 8 Pd at 2.85 to 3.10 Å and 2 Pt at 3.00 Å", "Pd4": "1 As at 2.44 Å, 9 Pd at 2.75 to 3.04 Å and 2 Pt at 2.78 Å [1 more As at 3.28 Å]", "Pt": "12 Pd at 2.68 to 3.00 Å [cuboctahedron]", "As": "9 Pd at 2.40 to 2.76 Å"}, "lowest_mixture_of_other_formulas": [{"formula": "Pd5As", "space_group": "C2/m", "share_of_atoms": 0.455, "formation_energy_eV_per_atom": -0.273, "structure_is_from": "the Materials Project"}, {"formula": "Pd3As", "space_group": "I-4", "share_of_atoms": 0.424, "formation_energy_eV_per_atom": -0.368, "structure_is_from": "the Materials Project"}, {"formula": "PdPt3", "space_group": "Cmmm", "share_of_atoms": 0.121, "formation_energy_eV_per_atom": -0.03, "structure_is_from": "Alexandria"}], "energy_above_that_mixture_meV_per_atom": 52}, "notes_on_the_results": {"notes": ["Through its 2 As, Pd1 shares edges with 2 Pd, and corners with 12 Pd (Pd–As–Pd 69 to 155°). Through their 3 As, Pd2 and Pd3 each share edges with 4 Pd, and corners with 16 Pd (Pd–As–Pd 63 to 155°). Through its 1 As, Pd4 shares corners with 8 Pd (Pd–As–Pd 63 to 127°). That count leaves out Pt.", "No lower state came from starting with parallel or opposed spins."]}, "run_times": {"relaxation_and_ground_state": ["The learned potential PET-MAD, first guess at the structure, which DFT may not use (11 atoms): 13 s on 4 vCPUs (AMD EPYC).", "r²SCAN single point, 4 runs (11 atoms): from 20 s (60 k-points, spin-polarised) to 29 s (240 k-points, light settings) on 4 vCPUs (Intel Xeon), summing to 99 s.", "r²SCAN single point, 8 runs: from 6 s (11 atoms, 192 k-points, spin-polarised, light settings) to 56 s (22 atoms, 120 k-points, spin-polarised, light settings) on 16 vCPUs, summing to 3.1 min.", "r²SCAN relaxation (11 atoms, 243 k-points, 6 steps): 16 s on 16 vCPUs (AMD EPYC).", "r²SCAN single point with band energies (11 atoms, 288 k-points, bands at 372 k-points): 35 s on 16 vCPUs (Intel Xeon).", "r²SCAN single point with density of states (11 atoms, 135 k-points, 1,080-point k-mesh for the density of states): 9 s on 16 vCPUs (AMD EPYC).", "r²SCAN+SOC single point with density of states (11 atoms, 135 k-points, 1,080-point k-mesh for the density of states): 34 s on 16 vCPUs (AMD EPYC).", "Together these used 83 vCPU-minutes."]}}